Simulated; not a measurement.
{"formula": "FeNi2Rh3", "space_group": "Cmmm", "property": "plasma frequency and Fermi velocity", "method": {"name": "r²SCAN", "program": "The DFT code and BoltzTraP2 26.3.1", "known_error": "In our tests on 28 metals, its plasma frequencies missed the measured ones by 13% in the median and were mostly too high, most of all in the magnets Fe and FeSn, at 1.7 and 2.6 times the measured."}, "notes": ["BoltzTraP2 interpolated the bands from 4113 irreducible k-points. The sums over the Fermi surface are at 300 K, without spin–orbit coupling. The plasma frequency is Drude's, unscreened. All electrons are taken to have one mean free path λ, which isn't calculated. Correlations that make electrons heavier are left out.", "These are the figures of the magnetic order that is given, and can change much with that order.", "The remaining notes are on the crystal's structure and ground state.", "r²SCAN puts the magnetic metals Cr, Fe and Co too low in energy beside many of their compounds, so one that has been made can seem unstable, most of all where that element is among its competing phases.", "r²SCAN can give a metal moments that are too large, or that the real one lacks, and can choose the wrong order."], "caution": "The crystal's structure or ground state is in some doubt; see the notes after the results.", "values": {"plasma_frequency_eV": 5.55, "rms_fermi_velocity_1e5_m_per_s": 4.3, "resistivity_times_mean_free_path_1e-16_ohm_m2": 8.63, "lowest_plasma_frequency_eV": 5.14, "highest_plasma_frequency_eV": 5.97, "resistivity_times_mean_free_path_along_best_axis_1e-16_ohm_m2": 6.98, "resistivity_times_mean_free_path_along_worst_axis_1e-16_ohm_m2": 10.5, "spin_polarisation_of_current_percent": 51}, "structure": {"cell": {"a": 3.763, "b": 11.298, "c": 7.176}, "sites": [["Fe", "4i", 0, 0.3408, 0], ["Ni", "2a", 0, 0, 0], ["Ni", "2d", 0, 0, 0.5], ["Ni", "4j", 0, 0.3318, 0.5], ["Rh", "4l", 0, 0.5, 0.254], ["Rh", "8n", 0, 0.1665, 0.251]], "relaxed_in": "r²SCAN", "starting_structure": "a calculated one from the Alexandria database"}, "ground_state": {"method": "r²SCAN", "program": "dft", "energy_above_hull_meV_per_atom": 60, "magnetic_order": "ferromagnetic"}, "notes_on_the_results": {"notes": ["The plasma frequency is 5.97 eV along a, 5.50 along b and 5.14 along c, with a root mean square of 5.55.", "The resistivity times λ is 6.98 × 10⁻¹⁶ Ω m² along a, 9.15 along b and 10.5 along c, with a harmonic mean of 8.63.", "The mean plasma frequency is 4.81 eV for the majority spin and 2.76 eV for the minority spin, which add in squares. In these sums the two spins have 0.26 and 0.55 states per eV and atom, with root-mean-square velocities of 6.62 and 2.59 × 10⁵ m/s. With one relaxation time, the current's spin polarisation is 51%, in favour of the majority spin.", "The remaining notes are on the crystal's structure and ground state.", "The ground state leaves out spin–orbit coupling, which is strong on Rh, and can change or remove the moments, and with them the order and any gap."]}, "run_times": {"this_property": ["r²SCAN single point with band energies, 26 runs (12 atoms, 600 k-points, spin-polarised): from 22 s (bands at 317 k-points) to 84 s (bands at 320 k-points) on 16 vCPUs, summing to 22 min.", "BoltzTraP2, band interpolation and Boltzmann transport, 4 runs (12 atoms): from 33 s (27 bands, 99 irreducible k-points) to 55 s (28 bands, 1,567 irreducible k-points) on 4 vCPUs (AMD EPYC), summing to 2.7 min.", "BoltzTraP2, band interpolation and Boltzmann transport (12 atoms, 28 bands, 4,113 irreducible k-points): 83 s on 32 vCPUs (AMD EPYC).", "Together these used 6.8 vCPU-hours."]}}